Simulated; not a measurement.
{"formula": "FePd5Te", "space_group": "P4/mmm", "property": "relaxed structure and formation energy", "method": {"name": "r²SCAN", "program": "dft", "known_error": "On magnetic metals in our tests, it missed measured formation enthalpies by 0.08 eV per atom and volumes by 2% on average. Its competing phases and elements may have used any of our builds. Put on one zero, their energies agreed within 0.13 meV per atom in nine of ten, but about one magnetic run in fifty ended in another state."}, "notes": ["A learned potential took the relaxation's first steps, and DFT finished it. No distortion of lower symmetry was looked for, except any that an order of spins or orbitals brings, so the crystal may be unstable against one.", "The values with spin–orbit coupling rest on a further run, with no atom moved and the spins started along c. All the others leave it out.", "The hull is built from a list of measured and predicted phases of these elements, in the same method. Most of those were relaxed by a learned potential and then loosely by DFT, which in a few left the potential's cell as it was.", "In our tests the cohesive energies of 22 transition metals missed by 0.4 eV per atom on average, and a compound carries its elements' errors in proportion.", "The states at the Fermi level are averaged over about 0.1 eV.", "A label such as Pd1 counts that element's sites, in the structure's order.", "Our list of phases has no other structure of this formula, so none was compared.", "r²SCAN can give a metal moments that are too large, or that the real one lacks, and can choose the wrong order."], "values": {"formation_energy_eV_per_atom": -0.217, "energy_above_hull_meV_per_atom": 27, "cohesive_energy_eV_per_atom": 4.14, "band_gap_eV": 0.0, "states_at_fermi_level_per_eV_per_atom": 0.54, "unenhanced_sommerfeld_coefficient_mJ_per_K2_per_mol_of_atoms": 1.28, "density_g_per_cm3": 10.2, "volume_Å3_per_atom": 16.64, "magnetic_order": "antiferromagnetic", "kind_of_order_is_decided_in_this_method": true, "net_moment_μB_per_formula_unit": 0.0, "formation_energy_with_spin_orbit_eV_per_atom": -0.209, "band_gap_with_spin_orbit_eV": 0.0, "states_at_fermi_level_with_spin_orbit_per_eV_per_atom": 0.55, "dimensions_of_bonding": 3, "is_polar": false, "nearest_neighbours_Å": {"Pd–Te": 2.7, "Fe–Pd": 2.73, "Pd–Pd": 2.73}, "neighbours": {"Fe": "12 Pd (8 at 2.73 and 4 at 2.81 Å) [cuboctahedron]", "Pd1": "8 Pd at 2.73 Å and 4 Fe at 2.81 Å [cuboctahedron]", "Pd2": "2 Te at 2.70 Å, 2 Fe at 2.73 Å and 6 Pd (2 at 2.73 and 4 at 2.81 Å)", "Te": "8 Pd at 2.70 Å [distorted TePd₈ cube]"}, "shortest_distances_of_other_pairs_Å": {"Fe–Fe": 3.97}, "lowest_mixture_of_other_formulas": [{"formula": "Fe2Pd7", "space_group": "Fmmm", "share_of_atoms": 0.643, "formation_energy_eV_per_atom": -0.157, "structure_is_by_analogy": true}, {"formula": "Pd3Te2", "space_group": "R32", "share_of_atoms": 0.357, "formation_energy_eV_per_atom": -0.398, "structure_is_from": "OQMD"}], "energy_above_that_mixture_meV_per_atom": 27}, "structure": {"cell": {"a": 3.969, "c": 7.396}, "sites": [["Fe", "1a", 0, 0, 0], ["Pd", "1c", 0.5, 0.5, 0], ["Pd", "4i", 0, 0.5, 0.2526], ["Te", "1d", 0.5, 0.5, 0.5]], "relaxed_in": "r²SCAN", "before_relaxation": {"source": "a calculated one from the Alexandria database", "space_group": "P4/mmm", "cell": {"a": 3.996, "c": 7.475}, "sites": [["Fe", "1a", 0, 0, 0], ["Pd", "1c", 0.5, 0.5, 0], ["Pd", "4i", 0, 0.5, 0.2534], ["Te", "1d", 0.5, 0.5, 0.5]]}}, "notes_on_the_results": {"notes": ["The formation energy is relative to ferromagnetic bcc Fe, fcc Pd (ferromagnetic in r²SCAN, unlike the real metal; the moments lower that metal by about 10 meV per Pd atom) and trigonal Te."]}, "run_times": {"relaxation_and_ground_state": ["The learned potential PET-OMat, first guess at the structure, which DFT may not use (7 atoms): 10 s on 4 vCPUs (AMD EPYC).", "r²SCAN single point, 10 runs: from 15 s (7 atoms, 384 k-points, light settings) to 83 s (7 atoms, 810 k-points, spin-polarised) on 4 vCPUs, summing to 7.1 min.", "r²SCAN single point, 3 runs (14 atoms, spin-polarised): from 12 s (192 k-points, light settings) to 20 s (392 k-points) on 16 vCPUs (AMD EPYC), summing to 49 s.", "r²SCAN relaxation, 2 runs (spin-polarised): 10 s (7 atoms, 384 k-points, 4 steps) and 29 s (14 atoms, 392 k-points, 5 steps) on 16 vCPUs (AMD EPYC).", "r²SCAN single point with band energies (14 atoms, 392 k-points, bands at 111 k-points, spin-polarised): 39 s on 16 vCPUs (AMD EPYC).", "r²SCAN single point with density of states (14 atoms, 98 k-points, 784-point k-mesh for the density of states, spin-polarised): 20 s on 16 vCPUs (AMD EPYC).", "r²SCAN+SOC single point with density of states (14 atoms, 98 k-points, 784-point k-mesh for the density of states): 71 s on 16 vCPUs (AMD EPYC).", "Together these used 87 vCPU-minutes."]}}